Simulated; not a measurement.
{"formula": "Ca2InGe", "space_group": "P2_1/m", "property": "relaxed structure and formation energy", "method": {"name": "r²SCAN", "program": "dft", "known_error": "On alloys and other crystals with few anions or none in our tests, it missed measured formation enthalpies by 0.05 eV per atom and volumes by 1.5% on average. Its competing phases and elements may have used any of our builds. Put on one zero, their energies agreed within 0.13 meV per atom in nine of ten, but about one magnetic run in fifty ended in another state."}, "notes": ["A learned potential took the relaxation's first steps, and DFT finished it. No distortion of lower symmetry was looked for, except any that an order of spins or orbitals brings, so the crystal may be unstable against one.", "The hull is built from a list of measured and predicted phases of these elements, in the same method. Most of those were relaxed by a learned potential and then loosely by DFT, which in a few left the potential's cell as it was.", "The states at the Fermi level are averaged over about 0.1 eV.", "A label such as Ca1 counts that element's sites, in the structure's order.", "The formation energy is relative to fcc Ca, tetragonal In and diamond Ge.", "Our list of phases has no other structure of this formula, so none was compared."], "values": {"formation_energy_eV_per_atom": -0.653, "energy_above_hull_meV_per_atom": 30, "cohesive_energy_eV_per_atom": 3.26, "band_gap_eV": 0.0, "states_at_fermi_level_per_eV_per_atom": 0.38, "unenhanced_sommerfeld_coefficient_mJ_per_K2_per_mol_of_atoms": 0.89, "density_g_per_cm3": 3.98, "volume_Å3_per_atom": 27.88, "magnetic_order": "none", "dimensions_of_bonding": 3, "is_polar": false, "nearest_neighbours_Å": {"In–Ge": 2.76, "Ca–Ge": 3.15}, "neighbours": {"Ca1": "3 Ge (2 at 3.16 and 1 at 3.36 Å), 4 In (1 at 3.23, 1 at 3.29 and 2 at 3.30 Å) and 4 Ca (2 at 3.76 and 2 at 4.01 Å)", "Ca2": "4 Ge (2 at 3.15, 1 at 3.24 and 1 at 3.40 Å), 3 In (2 at 3.27 and 1 at 3.31 Å) and 6 Ca (2 at 3.88, 2 at 3.89 and 2 at 4.01 Å)", "In": "2 Ge at 2.76 Å (102° apart) and 7 Ca at 3.23 to 3.31 Å", "Ge": "2 In at 2.76 Å (102° apart) and 7 Ca at 3.15 to 3.40 Å"}, "lowest_mixture_of_other_formulas": [{"formula": "Ca2Ge", "space_group": "Pnma", "share_of_atoms": 0.375, "formation_energy_eV_per_atom": -0.723, "structure_is_from": "the Materials Project"}, {"formula": "CaIn2", "space_group": "P6_3/mmc", "share_of_atoms": 0.375, "formation_energy_eV_per_atom": -0.594, "structure_is_from": "the Materials Project"}, {"formula": "CaGe", "space_group": "Cmcm", "share_of_atoms": 0.25, "formation_energy_eV_per_atom": -0.757, "structure_is_from": "the Materials Project"}], "energy_above_that_mixture_meV_per_atom": 30}, "structure": {"cell": {"a": 6.131, "b": 4.31, "c": 8.856, "beta": 107.57}, "sites": [["Ca", "2e", 0.1906, 0.25, 0.42], ["Ca", "2e", 0.7238, 0.25, 0.9393], ["In", "2e", 0.6275, 0.25, 0.2873], ["Ge", "2e", 0.1433, 0.25, 0.7884]], "relaxed_in": "r²SCAN", "before_relaxation": {"source": "a calculated one from the Alexandria database", "space_group": "P2_1/m", "cell": {"a": 6.174, "b": 4.346, "c": 8.858, "beta": 107.73}, "sites": [["Ca", "2e", 0.1879, 0.25, 0.4187], ["Ca", "2e", 0.7255, 0.25, 0.9397], ["In", "2e", 0.6239, 0.25, 0.2885], ["Ge", "2e", 0.1425, 0.25, 0.7886]]}}, "notes_on_the_results": {"notes": ["No moments survive from a start with parallel spins."]}, "run_times": {"relaxation_and_ground_state": ["The learned potential PET-MAD, first guess at the structure, which DFT may not use (8 atoms): 16 s on 4 vCPUs (AMD EPYC).", "r²SCAN single point, 3 runs (8 atoms): from 23 s (150 k-points, light settings) to 37 s (150 k-points, spin-polarised, light settings) on 4 vCPUs (Intel Xeon), summing to 89 s.", "r²SCAN single point (8 atoms, 384 k-points): 13 s on 16 vCPUs (Intel Xeon).", "r²SCAN relaxation (8 atoms, 168 k-points, 5 steps): 22 s on 16 vCPUs (Intel Xeon).", "r²SCAN single point with band energies (8 atoms, 240 k-points, bands at 306 k-points): 29 s on 16 vCPUs (Intel Xeon).", "Together these used 24 vCPU-minutes."]}}